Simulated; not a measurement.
{"formula": "MnPtCuGa", "space_group": "F-43m", "property": "plasma frequency and Fermi velocity", "method": {"name": "r²SCAN", "program": "The DFT code and BoltzTraP2 26.3.1", "known_error": "In our tests on 28 metals, its plasma frequencies missed the measured ones by 13% in the median and were mostly too high, most of all in the magnets Fe and FeSn, at 1.7 and 2.6 times the measured."}, "notes": ["BoltzTraP2 interpolated the bands from 120 irreducible k-points. The sums over the Fermi surface are at 300 K, without spin–orbit coupling. The plasma frequency is Drude's, unscreened. All electrons are taken to have one mean free path λ, which isn't calculated. Correlations that make electrons heavier are left out.", "These are the figures of the magnetic order that is given, and can change much with that order.", "The remaining notes are on the crystal's structure and ground state.", "r²SCAN can give a metal moments that are too large, or that the real one lacks, and can choose the wrong order."], "values": {"plasma_frequency_eV": 7.04, "rms_fermi_velocity_1e5_m_per_s": 8.52, "resistivity_times_mean_free_path_1e-16_ohm_m2": 8.92, "spin_polarisation_of_current_percent": 40}, "structure": {"cell": {"a": 6.071}, "sites": [["Mn", "4a", 0, 0, 0], ["Pt", "4c", 0.25, 0.25, 0.25], ["Cu", "4d", 0.75, 0.75, 0.75], ["Ga", "4b", 0.5, 0.5, 0.5]], "relaxed_in": "r²SCAN", "starting_structure": "a calculated one from the Open Quantum Materials Database"}, "ground_state": {"method": "r²SCAN", "program": "dft", "energy_above_hull_meV_per_atom": 54, "magnetic_order": "ferromagnetic"}, "notes_on_the_results": {"notes": ["The mean plasma frequency is 5.90 eV for the majority spin and 3.84 eV for the minority spin, which add in squares. In these sums the two spins have 0.15 and 0.21 states per eV and atom, with root-mean-square velocities of 11.0 and 6.12 × 10⁵ m/s. With one relaxation time, the current's spin polarisation is 40%, in favour of the majority spin."]}, "run_times": {"this_property": ["r²SCAN single point with band energies, 3 runs (4 atoms, 16×16×16 k-mesh, spin-polarised): from 25 s (bands at 56 k-points) to 33 s (bands at 320 k-points) on 4 vCPUs (AMD EPYC), summing to 85 s.", "BoltzTraP2, band interpolation and Boltzmann transport, 2 runs (4 atoms, 7 bands): 11 s (56 irreducible k-points) and 12 s (120 irreducible k-points) on 4 vCPUs (AMD EPYC).", "Together these used 7.2 vCPU-minutes."]}}